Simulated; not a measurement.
{"formula": "SrWO4", "space_group": "I4_1/a", "property": "Seebeck coefficient against doping and temperature", "of": {"carriers": "electrons"}, "method": {"name": "Boltzmann equation at a constant relaxation time, on r²SCAN's bands with spin–orbit coupling", "program": "The DFT code and BoltzTraP2 26.3.1", "known_error": "In our only tests with gaps over 1 eV in r²SCAN, on three oxides and TiCoSb, whose gaps reach 2.2 eV, it fell short of all 14 measured coefficients, typically by a third."}, "notes": ["BoltzTraP2 interpolated the bands from 68 k-points that symmetry leaves distinct, and misses further points near the edges by about 2 meV.", "Each mass is that of one parabolic band with as many electrons and the same conductivity or Seebeck coefficient.", "The values without an axis are for grains of all orientations side by side.", "While one sign of carrier conducts, the coefficient depends on how the relaxation time changes with energy, and not on its length. The second set of values has scattering in proportion to the density of states, which in doped crystals missed measurements by more, nearly always falling short, and sometimes had the wrong sign.", "Doping only moves the Fermi level in the static crystal's bands, which is crude at 10²¹ per cm³. Phonon drag and polarons are left out, and whether the crystal can be so doped or so heated isn't calculated.", "The remaining notes are on the crystal's structure and ground state.", "In a wide-gap oxide of Ti, V, Nb, Ta, Mo or W, the gap in r²SCAN is typically 0 to 15% below the measured edge of absorption, by our tests."], "caution": "Some of these results are doubtful; see the notes after them.", "structure": {"origin_choice": 2, "cell": {"a": 5.431, "c": 11.936}, "sites": [["Sr", "4a", 0, 0.25, 0.125], ["W", "4b", 0, 0.25, 0.625], ["O", "16f", 0.1411, 0.015, 0.7076]], "relaxed_in": "r²SCAN", "starting_structure": "a calculated one from the Materials Project"}, "values": {"net_doping_per_cm3": [1e+18, 1e+19, 1e+20, 1e+21], "seebeck_coefficient_microvolt_per_K": {"300 K": [-672, -474, -281, -124], "600 K": [-780, -582, -385, -198], "900 K": [-825, -626, -428, -233]}, "seebeck_coefficient_with_scattering_by_density_of_states_microvolt_per_K": {"300 K": [-605, -407, -214, -46], "600 K": [-705, -507, -310, -126], "900 K": [-765, -567, -369, -178]}, "seebeck_coefficient_by_axis_microvolt_per_K": {"a": {"300 K": [-672, -474, -281, -126], "600 K": [-780, -582, -385, -198], "900 K": [-823, -625, -427, -231]}, "c": {"300 K": [-675, -477, -282, -118], "600 K": [-778, -580, -383, -197], "900 K": [-836, -637, -440, -247]}}, "conductivity_over_relaxation_time_1e18_per_ohm_m_s": {"300 K": [0.0076, 0.076, 0.74, 6.2], "600 K": [0.0052, 0.052, 0.51, 4.6], "900 K": [0.0038, 0.037, 0.37, 3.5]}, "conductivity_over_relaxation_time_by_axis_1e18_per_ohm_m_s": {"a": {"300 K": [0.01, 0.1, 0.98, 8.2], "600 K": [0.0069, 0.068, 0.68, 6.0], "900 K": [0.005, 0.05, 0.49, 4.6]}, "c": {"300 K": [0.0027, 0.027, 0.27, 2.2], "600 K": [0.0018, 0.018, 0.18, 1.6], "900 K": [0.0013, 0.013, 0.13, 1.2]}}, "fermi_level_above_the_conduction_band_bottom_eV": {"300 K": [-0.14, -0.08, -0.02, 0.07], "600 K": [-0.35, -0.23, -0.11, 0.02], "900 K": [-0.58, -0.4, -0.23, -0.04]}, "conductivity_mass_in_electron_masses": {"300 K": [3.7, 3.7, 3.8, 4.5], "600 K": [5.4, 5.5, 5.5, 6.2], "900 K": [7.5, 7.5, 7.6, 8.2]}, "seebeck_mass_in_electron_masses": {"300 K": [4.0, 4.0, 4.1, 4.7], "600 K": [4.6, 4.6, 4.6, 4.7], "900 K": [4.3, 4.3, 4.3, 4.2]}, "highest_power_factor_over_relaxation_time_1e10_W_per_m_K2_s": {"300 K": 9.6, "600 K": 18, "900 K": 19}, "doping_at_that_power_factor_per_cm3": {"300 K": 1e+21, "600 K": 1e+21, "900 K": 1e+21}, "seebeck_coefficient_at_that_power_factor_microvolt_per_K": {"300 K": -124, "600 K": -198, "900 K": -233}, "gap_of_these_bands_eV": 4.92}, "ground_state": {"method": "r²SCAN", "program": "dft", "energy_above_hull_meV_per_atom": 0, "magnetic_order": "none"}, "notes_on_the_results": {"notes": ["The bands have a gap of 4.92 eV, against a gap of 4.97 eV without spin–orbit coupling.", "Within 0.3 eV of their bottom, the conduction bands have minima at Γ (one valley) and at a point near k = (0.36, 0.56, 0.14) (one valley, 0.13 eV higher). Here k is in the reciprocal axes of the conventional cell. Valleys with a barrier of under 15 meV between them count as one.", "The highest power factor is sought among the dopings of 10¹⁷ to 10²¹ per cm³ that give the coefficient the carriers' own sign, and leave the Fermi level within 0.5 eV of the gap. At 300, 600 and 900 K it is still rising at one of those limits."]}, "run_times": {"this_property": ["r²SCAN+SOC single point with band energies, 2 runs (12 atoms, 75 k-points): 28 s (bands at 34 k-points) and 51 s (bands at 58 k-points) on 16 vCPUs (AMD EPYC).", "BoltzTraP2, band interpolation and Boltzmann transport (12 atoms, 13 bands, 68 irreducible k-points): 5 s on 4 vCPUs (Intel Xeon).", "BoltzTraP2, band interpolation and search for valleys (12 atoms, 13 bands, 68 irreducible k-points): 2 s on 4 vCPUs (Intel Xeon).", "Together these used 22 vCPU-minutes."]}}